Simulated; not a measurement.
{"formula": "BaLaAuS3", "space_group": "Cmcm", "property": "dielectric response", "method": {"name": "r²SCAN perturbation theory for the field, and r²SCAN+rVV10 finite displacements for the vibrations, at 0 K", "program": "dft", "known_error": "In our tests against measurements, in r²SCAN, electronic permittivities over 5, in transition metals' compounds, were typically 16% too high (12 crystals), and static ones under 20 in those compounds were 13% off (10, mostly measured at room temperature)."}, "notes": ["The indices and the reflectance, at normal incidence, hold well below the gap and above the vibrations, and the polarisability is by Clausius and Mossotti's relation. A single permittivity is a mean over directions, and the single index and the reflectance follow from the mean electronic permittivity. The principal indices are listed lowest first, and the birefringence is their spread.", "Tensors have x along a and y in the plane of a and b, and a Born tensor is that of the atom at its site's listed position, with a row for each direction of the field. An element's sites are numbered in the structure's order.", "The listed frequencies are harmonic, at Γ and transverse, with each degenerate set given once. Stability away from Γ wasn't calculated.", "The values leave out spin–orbit coupling.", "The remaining notes are on the crystal's structure and ground state.", "The gap in r²SCAN+rVV10 is typically 20 to 30% too narrow, by our tests."], "caution": "Some of these results are doubtful; see the notes after them.", "values": {"static_permittivity": 18.7, "electronic_permittivity": 6.39, "ionic_permittivity": 12.3, "refractive_index": 2.53, "principal_refractive_indices": [2.41, 2.561, 2.607], "birefringence": 0.197, "reflectance_below_the_gap": 0.188, "electronic_polarisability_Å3_per_formula_unit": 23.5, "static_permittivity_tensor": [[26.4, 0, 0], [0, 12.4, 0], [0, 0, 17.3]], "electronic_permittivity_tensor": [[6.8, 0, 0], [0, 5.81, 0], [0, 0, 6.56]], "born_charges_e": [{"site": "Ba", "mean": 2.96, "tensor": [[2.76, 0, 0], [0, 3.59, 0], [0, 0, 2.55]]}, {"site": "La", "mean": 3.83, "tensor": [[4.4, 0, 0], [0, 2.41, 0.46], [0, 0.61, 4.69]]}, {"site": "Au", "mean": 0.56, "tensor": [[0.78, 0, 0], [0, 0.59, 0], [0, 0, 0.32]]}, {"site": "S1", "mean": -2.56, "tensor": [[-2.63, 0, 0], [0, -2.1, 0], [0, 0, -2.95]]}, {"site": "S2", "mean": -2.4, "tensor": [[-2.65, 0, 0], [0, -2.24, 0.21], [0, 0.37, -2.3]]}], "infrared_active_frequencies_cm-1": [19, 51, 57, 74, 84, 95, 113, 137, 167, 174, 206, 206, 220, 241, 250, 265], "permittivity_that_each_adds": [3.33, 0.95, 0.01, 0.06, 0.02, 0.14, 0.97, 0.02, 3.11, 1.91, 1.18, 0.08, 0.49, 0.0, 0.03, 0.0], "other_optical_frequencies_cm-1": [22, 40, 59, 63, 66, 68, 91, 165, 179, 184, 198, 206, 206, 227, 253, 276, 279], "highest_polar_longitudinal_frequency_cm-1": 280}, "structure": {"cell": {"a": 4.206, "b": 13.653, "c": 10.687}, "sites": [["Ba", "4c", 0, 0.2531, 0.25], ["La", "4a", 0, 0, 0], ["Au", "4c", 0, 0.5342, 0.25], ["S", "4c", 0, 0.9215, 0.25], ["S", "8f", 0, 0.3591, 0.5608]], "relaxed_in": "r²SCAN+rVV10", "starting_structure": "a calculated one, made by putting other elements into a structure from the Materials Project or the Crystallography Open Database and relaxing it with the learned potential PET-OMat"}, "ground_state": {"method": "r²SCAN+rVV10", "program": "dft", "energy_above_hull_meV_per_atom": 27, "magnetic_order": "none"}, "notes_on_the_results": {"notes": ["Of the 12.3 that the ions add to the mean permittivity, 3.33 comes from the vibration at 19 cm⁻¹ (kinetic energy 64% Au, 14% La and 13% S), 3.11 from that at 167 cm⁻¹ (69% S and 24% La) and 1.91 from that at 174 cm⁻¹ (72% S and 27% La). The polar vibrations' mean frequency, weighted by what each adds and taken over inverse squares, is 36 cm⁻¹.", "The lowest optical vibration's kinetic energy is 64% Au, 14% La and 13% S, and the highest one's 99% S.", "The lowest frequency is too near zero to tell whether the crystal would distort, since for such a vibration a real one under 20 cm⁻¹ can't be told from an imaginary one.", "The structure's symmetry forbids piezoelectricity."]}, "run_times": {"this_property": ["r²SCAN+rVV10 finite-difference Γ-point phonons with their ground state (12 atoms, 81 k-points): 60 s on 16 vCPUs (AMD EPYC).", "r²SCAN DFPT permittivity and Born charges with their ground state (12 atoms, 81 k-points, further k-points of its own for the field's response): 73 s on 4 vCPUs (Intel Xeon 6975P-C).", "Together these used 21 vCPU-minutes."]}}